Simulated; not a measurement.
{"material": "amorphous SiO₂/largely crystalline HfO₂ with an oxide layer of 75% Dy and 25% Ce", "family": "dipole layers between amorphous silica and largely crystalline hafnia", "design": {"dopant": "Ce", "codopant": "Dy", "share": 75}, "added_cations_1e14_per_cm2": {"Ce": 1.81, "Dy": 5.44}, "method": "Learned potentials made this structure. NEP89 quenched the two films, and PET-MAD relaxed them, and then, with every mass set to 25 u, melted the middle of the stack at 5000 K, held it at 3200 K for 4.5 ps, cooled it to 1400 K in 9 ps and then to 100 K, and relaxed it. r²SCAN in our DFT code at 500 eV (PAW, Γ point, dipole correction) then relaxed it for up to 12 steps, towards 0.12 eV/Å. Atoms tagged 0 stayed where the potentials put them, and those tagged 2 moved as one body. The undoped stacks' and crystalline oxides' values were calculated beforehand in our DFT code, with the same PAW files. A threshold shift is the vacuum step of a blank, which is the same stack with a layer of HfO₂, less this stack's. The learned potential is poor for open 4f shells, so it melted Y in place of Dy, and only the DFT relaxation tells the two apart. There Dy is trivalent, with its 4f electrons held in the core, so their levels are left out of the gap.", "check_against_measurements": "This method missed its check: for six elements, differences between mean shifts were 0.32 V off, where 0.25 was allowed and predicting no change gives 0.44. That supports a large change's direction, and not its size. The other quantities are unchecked. No measured shift was compared for Ce. Measured with Dy alone, in other stacks: about −0.25 V from a 1 nm cap, of which an unknown share reached the interface (Van Elshocht et al., Journal of Vacuum Science and Technology B 27, 209, 2009).", "limits": "There is no silicon channel, gate metal or fixed charge, and the layer was put at the interface by hand. The potentials have no explicit long-range electrostatics. PET-MAD's energies favour large dipoles more than r²SCAN's do, so it probably exaggerates differences between layers. The slab's free faces can set its gap. The melt's height is fixed by an assumed volume for each oxide, which the added thickness mostly repeats.", "note": "This is one small glass. Its step scatters from glass to glass by 0.6 to 1.2 V, depending on the layer, so only the mean of many is a prediction. A state's shares are as our DFT code divides it among the atoms, and another division would give other shares.", "caution": "Some of these results are doubtful; see the notes after them.", "zero_of_the_shifts": "The blank only adds HfO₂ to HfO₂, which should shift nothing, yet its vacuum step lies 0.26 ± 0.05 V from that of the stack with no layer, for an unknown cause. So the zero of these shifts is unsure by about that much, and those from the blank were mostly more negative than the measured ones.", "threshold_shift_of_all_cells_V": {"mean": -0.515, "standard_error": 0.065, "cells": 123, "mean_from_the_stack_with_no_layer": -0.246}, "r2SCAN": {"vacuum_step_hafnia_less_silica_eV": -2.182, "slab_gap_eV": 0.726, "highest_filled_state_shares": {"O": 0.95, "Si": 0.03, "Hf": 0.0, "Dy": 0.01, "Ce": 0.01}, "lowest_empty_state_shares": {"O": 0.03, "Si": 0.0, "Hf": 0.0, "Dy": 0.0, "Ce": 0.97}, "threshold_shift_V": 0.537, "largest_force_left_eV_per_angstrom": 0.06, "dopants": {"Ce": {"effective_coordination_number": 4.23, "oxygen_bond_angstrom": 2.172, "share_of_its_oxygens_on_Si": 0.44, "share_of_its_oxygens_on_Hf": 0.56}, "Dy": {"effective_coordination_number": 5.3, "oxygen_bond_angstrom": 2.268, "share_of_its_oxygens_on_Si": 0.4, "share_of_its_oxygens_on_Hf": 0.63}}, "Si_O_Si_bridges": 41, "oxygens_on_one_Si": 14, "O_O_bonds": 0}, "structure_from_the_learned_potentials": {"cell_angstrom": [10.5, 10.5, 29.0], "elements": "O O O O O O Si Si Si O O O Si O Si Si Si Si O O O O O Si O O O Si O O Si O O O Si O O O Si O O Si O O O O O Si Si O Si O O O O O Si O O Si O Si O Si Si Si O O Si O O O O Hf Hf O Hf Hf O O Hf O O O Hf O O O O O O O Hf O Hf O O O O O Hf Hf O O O Hf Hf Hf O Hf O Hf O O O Hf O Hf O O O O O Hf O O O O O Hf O O Hf O Hf O O O Hf O O Hf Hf O Dy O O O O O O Ce Ce Dy O O O Dy Dy Dy Dy O O O O", "tags": "110011000000110100011000011101011011011011000001000010111000010101010111122221121222212121222121212221222112111121121212212111122212111111112212111111111111111111111", "positions_angstrom": [[9.16, 6.748, 12.724], [3.129, 5.144, 10.454], [2.245, 6.961, 5.846], [9.739, 0.756, 5.059], [9.895, 3.201, 9.523], [6.676, 10.361, 10.231], [4.377, 3.445, 6.627], [8.325, 4.834, 6.407], [2.793, 5.748, 6.774], [3.972, 4.904, 5.995], [1.731, 2.239, 8.697], [9.006, 8.667, 5.387], [7.121, 0.29, 14.287], [3.317, 9.052, 12.837], [6.05, 4.673, 8.635], [7.776, 0.464, 11.203], [5.438, 9.182, 6.463], [8.047, 7.608, 6.184], [8.058, 1.578, 6.83], [1.537, 3.307, 11.15], [3.797, 7.56, 10.669], [2.16, 9.079, 7.596], [0.265, 2.458, 6.636], [9.608, 6.411, 8.418], [4.755, 3.789, 8.187], [7.184, 3.983, 9.606], [4.465, 6.633, 13.194], [0.094, 10.095, 11.051], [3.973, 8.956, 5.788], [8.93, 4.362, 11.639], [6.451, 1.424, 6.707], [8.996, 9.954, 11.234], [4.907, 3.578, 14.364], [10.213, 9.863, 7.266], [9.651, 5.837, 11.518], [0.775, 5.782, 11.533], [1.187, 9.284, 5.189], [5.471, 5.952, 9.412], [3.86, 2.436, 14.787], [9.506, 5.06, 7.52], [9.283, 6.258, 9.979], [2.031, 4.768, 11.597], [5.422, 9.258, 8.106], [1.712, 4.614, 7.246], [3.032, 2.526, 6.513], [6.487, 8.022, 6.057], [5.645, 2.652, 5.995], [3.891, 6.323, 9.632], [9.346, 2.083, 5.97], [3.34, 6.514, 8.086], [2.411, 8.58, 6.06], [6.914, 4.845, 7.254], [8.203, 9.65, 14.656], [8.411, 7.38, 7.793], [5.703, 8.712, 12.107], [0.466, 1.125, 10.791], [0.787, 2.478, 10.007], [0.404, 7.352, 8.189], [8.251, 6.157, 5.47], [1.647, 2.975, 7.268], [6.047, 0.08, 5.904], [4.345, 7.903, 12.192], [5.942, 1.275, 8.24], [8.505, 3.436, 10.368], [10.173, 9.781, 5.645], [5.442, 0.027, 9.156], [8.738, 3.546, 5.486], [4.209, 0.314, 10.113], [0.667, 8.96, 8.21], [8.132, 1.971, 10.88], [7.108, 5.093, 18.22], [7.526, 1.538, 15.249], [7.073, 0.648, 12.686], [2.066, 4.386, 22.409], [9.064, 4.379, 22.415], [0.315, 0.244, 22.117], [0.32, 6.969, 23.51], [3.824, 8.452, 19.368], [5.226, 9.724, 20.236], [7.318, 5.494, 22.13], [9.004, 5.892, 17.491], [7.318, 0.245, 22.124], [5.569, 5.825, 23.941], [0.299, 2.966, 21.926], [3.816, 1.716, 23.51], [4.24, 2.791, 18.983], [2.065, 0.576, 23.927], [8.699, 4.287, 15.901], [5.563, 3.014, 23.894], [9.404, 6.974, 19.044], [2.075, 8.269, 23.873], [3.834, 8.218, 21.922], [0.311, 1.717, 23.509], [3.708, 0.292, 18.366], [3.824, 6.971, 23.509], [0.688, 9.595, 12.445], [9.07, 8.266, 23.887], [2.75, 9.534, 15.901], [2.07, 5.829, 23.933], [2.058, 3.016, 23.876], [5.57, 9.631, 22.405], [3.694, 4.707, 19.493], [9.066, 0.571, 23.935], [3.819, 0.245, 22.115], [5.574, 8.267, 23.885], [7.21, 3.552, 19.716], [2.84, 2.326, 17.557], [5.569, 4.38, 22.418], [2.558, 6.666, 15.551], [5.905, 6.595, 17.441], [1.866, 1.743, 19.76], [3.739, 5.458, 14.526], [5.561, 0.571, 23.933], [3.451, 1.346, 13.681], [9.499, 1.61, 19.449], [7.314, 1.717, 23.517], [6.168, 1.608, 20.142], [9.065, 9.63, 22.408], [2.52, 3.088, 15.503], [9.073, 5.824, 23.939], [3.824, 2.966, 21.929], [2.081, 7.57, 18.525], [3.822, 5.493, 22.125], [0.467, 0.074, 19.571], [4.538, 6.519, 19.215], [5.557, 4.409, 20.37], [0.052, 1.562, 15.046], [9.057, 3.014, 23.893], [7.312, 2.964, 21.932], [2.068, 9.635, 22.402], [9.153, 9.793, 20.261], [0.316, 5.492, 22.124], [4.198, 1.133, 20.116], [2.114, 9.497, 20.304], [7.686, 0.498, 19.369], [9.077, 4.176, 20.282], [10.42, 4.513, 17.999], [7.584, 7.098, 16.464], [1.499, 7.989, 16.565], [1.818, 4.704, 20.298], [0.314, 8.216, 21.924], [7.322, 6.971, 23.516], [0.297, 3.216, 19.469], [7.324, 8.215, 21.927], [4.806, 0.144, 12.19], [0.3, 9.763, 17.836], [0.596, 9.304, 9.762], [5.613, 10.322, 14.566], [2.757, 4.294, 17.819], [2.51, 4.685, 13.138], [4.504, 1.87, 16.239], [1.827, 10.179, 14.082], [0.199, 3.496, 15.77], [9.027, 7.633, 14.612], [0.22, 9.04, 15.234], [5.182, 5.392, 16.15], [10.343, 6.696, 16.207], [9.39, 0.157, 16.274], [6.706, 3.378, 16.175], [0.622, 6.86, 20.067], [5.147, 10.24, 16.658], [4.879, 8.35, 17.62], [0.802, 2.207, 17.55], [7.384, 2.414, 18.097], [7.355, 10.229, 17.643]]}, "structure_after_r2SCAN": {"cell_angstrom": [10.5, 10.5, 29.0], "elements": "O O O O O O Si Si Si O O O Si O Si Si Si Si O O O O O Si O O O Si O O Si O O O Si O O O Si O O Si O O O O O Si Si O Si O O O O O Si O O Si O Si O Si Si Si O O Si O O O O Hf Hf O Hf Hf O O Hf O O O Hf O O O O O O O Hf O Hf O O O O O Hf Hf O O O Hf Hf Hf O Hf O Hf O O O Hf O Hf O O O O O Hf O O O O O Hf O O Hf O Hf O O O Hf O O Hf Hf O Dy O O O O O O Ce Ce Dy O O O Dy Dy Dy Dy O O O O", "tags": "110011000000110100011000011101011011011011000001000010111000010101010111122221121222212121222121212221222112111121121212212111122212111111112212111111111111111111111", "positions_angstrom": [[9.083, 6.688, 12.68], [3.099, 5.12, 10.48], [2.245, 6.961, 5.846], [9.739, 0.756, 5.059], [9.907, 3.212, 9.502], [6.565, 10.37, 10.247], [4.377, 3.445, 6.627], [8.325, 4.834, 6.407], [2.793, 5.748, 6.774], [3.972, 4.904, 5.995], [1.731, 2.239, 8.697], [9.006, 8.667, 5.387], [7.128, 0.221, 14.2], [3.326, 8.997, 12.76], [6.05, 4.673, 8.635], [7.758, 0.432, 11.125], [5.438, 9.182, 6.463], [8.047, 7.608, 6.184], [8.058, 1.578, 6.83], [1.524, 3.24, 11.17], [3.746, 7.547, 10.613], [2.16, 9.079, 7.596], [0.265, 2.458, 6.636], [9.608, 6.411, 8.418], [4.755, 3.789, 8.187], [7.177, 3.97, 9.598], [4.444, 6.538, 13.068], [0.054, 10.068, 11.01], [3.973, 8.956, 5.788], [8.901, 4.299, 11.627], [6.451, 1.424, 6.707], [8.951, 9.889, 11.101], [4.832, 3.496, 14.312], [10.213, 9.863, 7.266], [9.613, 5.778, 11.497], [0.734, 5.706, 11.568], [1.187, 9.284, 5.189], [5.453, 5.921, 9.445], [3.893, 2.251, 14.665], [9.506, 5.06, 7.52], [9.278, 6.222, 9.97], [2.002, 4.708, 11.608], [5.422, 9.258, 8.106], [1.712, 4.614, 7.246], [3.032, 2.526, 6.513], [6.487, 8.022, 6.057], [5.645, 2.652, 5.995], [3.867, 6.284, 9.623], [9.346, 2.083, 5.97], [3.34, 6.514, 8.086], [2.411, 8.58, 6.06], [6.914, 4.845, 7.254], [8.262, 9.643, 14.567], [8.411, 7.38, 7.793], [5.718, 8.603, 12.035], [0.398, 1.107, 10.77], [0.773, 2.453, 9.993], [0.404, 7.352, 8.189], [8.251, 6.157, 5.47], [1.647, 2.975, 7.268], [6.047, 0.08, 5.904], [4.337, 7.843, 12.113], [5.942, 1.275, 8.24], [8.5, 3.406, 10.324], [10.173, 9.781, 5.645], [5.379, 0.034, 9.112], [8.738, 3.546, 5.486], [4.118, 0.289, 10.034], [0.667, 8.96, 8.21], [8.134, 1.921, 10.776], [7.113, 4.86, 18.009], [7.492, 1.469, 15.163], [7.09, 0.619, 12.618], [2.056, 4.021, 22.187], [9.054, 4.015, 22.193], [0.305, -0.12, 21.895], [0.31, 6.605, 23.288], [3.783, 8.176, 19.166], [5.235, 9.415, 20.02], [7.308, 5.13, 21.908], [9.012, 5.735, 17.3], [7.308, -0.119, 21.902], [5.559, 5.461, 23.719], [0.289, 2.602, 21.704], [3.806, 1.352, 23.288], [4.112, 2.501, 18.838], [2.055, 0.212, 23.705], [8.803, 4.068, 15.842], [5.553, 2.65, 23.672], [9.245, 6.857, 18.859], [2.065, 7.905, 23.651], [3.824, 7.854, 21.7], [0.301, 1.353, 23.287], [3.701, 0.074, 18.161], [3.814, 6.607, 23.288], [0.616, 9.542, 12.405], [9.06, 7.902, 23.665], [2.717, 9.47, 15.795], [2.06, 5.465, 23.711], [2.048, 2.652, 23.654], [5.56, 9.267, 22.184], [3.674, 4.438, 19.214], [9.056, 0.207, 23.713], [3.809, -0.119, 21.893], [5.564, 7.903, 23.663], [7.178, 3.293, 19.502], [2.758, 1.993, 17.385], [5.559, 4.016, 22.196], [2.556, 6.588, 15.451], [5.945, 6.458, 17.318], [1.728, 1.468, 19.388], [3.764, 5.414, 14.443], [5.551, 0.207, 23.711], [3.57, 1.229, 13.478], [9.454, 1.304, 19.177], [7.304, 1.353, 23.295], [6.12, 1.323, 19.925], [9.055, 9.266, 22.186], [2.422, 2.574, 15.324], [9.063, 5.46, 23.717], [3.814, 2.602, 21.707], [1.99, 7.347, 18.397], [3.812, 5.129, 21.903], [0.435, -0.228, 19.452], [4.531, 6.277, 19.016], [5.518, 4.118, 20.136], [-0.034, 1.505, 14.753], [9.047, 2.65, 23.671], [7.302, 2.6, 21.71], [2.058, 9.271, 22.18], [9.112, 9.493, 20.077], [0.306, 5.128, 21.902], [4.18, 0.83, 19.939], [2.189, 9.348, 20.107], [7.669, 0.198, 19.241], [9.054, 3.877, 20.079], [10.561, 4.639, 18.086], [7.594, 6.94, 16.279], [1.453, 7.915, 16.437], [1.851, 4.294, 20.079], [0.304, 7.852, 21.702], [7.312, 6.607, 23.294], [0.239, 2.973, 19.21], [7.314, 7.851, 21.705], [4.859, 0.063, 12.049], [0.346, 9.61, 17.66], [0.637, 9.295, 9.756], [5.648, 10.173, 14.469], [2.818, 4.014, 17.496], [2.428, 4.583, 13.177], [4.538, 1.709, 16.116], [1.855, 10.146, 13.967], [0.287, 3.405, 15.403], [9.012, 7.618, 14.532], [0.217, 9.001, 15.129], [5.209, 5.315, 16.006], [10.338, 6.592, 16.038], [9.433, 0.163, 16.178], [6.687, 3.28, 16.066], [0.491, 6.333, 19.74], [5.256, 10.101, 16.57], [4.847, 8.161, 17.428], [0.625, 2.196, 17.247], [7.303, 2.198, 17.888], [7.392, 10.001, 17.482]]}, "notes_on_the_results": {"known_limit": "Where our DFT code holds a lanthanide's 4f shell in the core, it uses pslibrary's PAW files with an added f projector. That projector was set by agreement with VASP, so a repeat in VASP isn't wholly independent. "}, "run_times": ["melt and quench of 2 cells with the learned potential PET-MAD, 64 runs (165 atoms): 2,135 to 6,013 s each on 4 vCPUs (AMD EPYC, Intel Xeon).", "r²SCAN relaxation in our DFT code, 128 runs (165 atoms): 300 to 4,334 s each on 16 vCPUs (AMD EPYC, Intel Xeon).", "HSE06 single point in our DFT code, 4 runs (165 atoms): 596 to 1,143 s each on 16 vCPUs (AMD EPYC, Intel Xeon)."]}